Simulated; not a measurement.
{"formula": "FeNi", "space_group": "Pmmn", "property": "magnetic ground state among collinear orders", "method": {"name": "r²SCAN", "program": "dft", "known_error": "On metals of V to Ni other than oxides and halides in our tests, it told rightly whether a magnet has a net moment or is an antiferromagnet in 82 of 96, made strong magnets' net moments 14% too large on average, and gave moments to 13 of 22 that have no magnetic order. Its competing phases and elements may have used any of our builds. Put on one zero, their energies agreed within 0.13 meV per atom in nine of ten, but about one magnetic run in fifty ended in another state."}, "notes": ["The moments are spins alone, and a site's is that within a sphere whose radius is about 0.4 of its atom's shortest bond.", "Moments that are too large can reverse the polarisation's sign, as they do in iron.", "r²SCAN puts the magnetic metals Cr, Fe and Co too low in energy beside many of their compounds, so one that has been made can seem unstable, most of all where that element is among its competing phases.", "In our tests r²SCAN made most magnetic metals' net moments too large, a few by over half. A weak moment can be several times too large, and even a large one may not be real."], "caution": "Some of these results are doubtful; see the notes after them.", "values": {"magnetic_order": "ferromagnetic", "kind_of_order_is_decided_in_this_method": true, "net_moment_μB_per_formula_unit": 3.54, "magnetisation_T": 1.83, "site_moments_μB": {"Fe": 2.96, "Ni": 0.77}, "spin_polarisation_at_fermi_level_percent": -61, "list_of_orders": [{"order": "parallel spins", "energy_meV_per_magnetic_atom": 0}, {"order": "spins opposed in none of the Fe–Fe pairs at 2.54 Å, all at 4.36 Å and all at 5.27 Å", "energy_meV_per_magnetic_atom": 41}, {"order": "spins opposed in 1/4 of the Fe–Fe pairs at 2.54 Å, 3/4 at 4.36 Å and all at 5.27 Å", "energy_meV_per_magnetic_atom": 119}, {"order": "spins opposed in all of the Fe–Fe pairs at 2.54 Å, none at 4.36 Å and all at 5.27 Å", "energy_meV_per_magnetic_atom": 124}]}, "measured": ["Measured on Fe0.5Ni0.5 (alloy, Fm-3m): ordered moment 2.54 μB (single crystal, for Fe, 300 K, disordered, neutron scattering).", "Measured on Fe0.5Ni0.5 (alloy, Fm-3m): ordered moment 0.78 μB (single crystal, for Ni, 300 K, disordered, neutron scattering).", "Measured on Fe0.5Ni0.5 (alloy, Fm-3m): ordered moment 2.6 μB (for Fe, neutron diffraction and magnetometry).", "Measured on FeNi (alloy, Fm-3m): ordered moment 2.6 μB (for Fe, neutron diffuse scattering).", "Measured on Ni50Fe50 (Fm-3m): saturation magnetisation 1.6 T (nominal composition, typical value).", "Measured on Fe50Ni50 (Fm-3m): saturation magnetisation 1.6 T (300 K, saturation flux density, quasi-static).", "Measured on Ni50Fe50 (Fm-3m): saturation magnetisation 1.596 T (298 K).", "Measured on Fe0.5Ni0.5 (alloy, Fm-3m): saturation moment per atom 1.69 μB (experimental value quoted from Swartzendruber et al.).", "Measured on Fe0.5Ni0.5 (alloy, Fm-3m): saturation moment per atom 1.65 μB (magnetisation)."], "structure": {"origin_choice": 2, "cell": {"a": 2.602, "b": 3.275, "c": 5.281}, "sites": [["Fe", "2a", 0.25, 0.25, 0.1371], ["Ni", "2a", 0.25, 0.25, 0.6261]], "relaxed_in": "r²SCAN", "starting_structure": "a calculated one from the Alexandria database"}, "ground_state": {"method": "r²SCAN", "program": "dft", "energy_above_hull_meV_per_atom": 62}, "notes_on_the_results": {"notes": ["By their coarse meshes of k-points, the list's energies can be several meV off.", "The polarisation is averaged over about 0.1 eV, and is negative since it favours the minority spin.", "The crystal lies 62 meV per atom above another structure of this formula, a measured one (COD 9010017) in space group P4/mmm.", "This is the lowest state found from 13 collinear starts. The list's distances and energies, per Fe or Ni atom, are from rougher runs with fewer k-points, on the structure relaxed from parallel spins. One opposed order ends in a cell of another shape, which differs from this one by a strain of up to 15%, and lies 22 meV per Fe or Ni atom above this state. That isn't a coupling of the spins. The list leaves out further states, from +162 up."]}}